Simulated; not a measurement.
{"formula": "Ag5IO6", "space_group": "R-3c", "property": "relaxed structure and ground state", "method": {"name": "SCAN", "program": "VASP 6.6.1", "in_general": "The crystal is relaxed with density functional theory in VASP, a plane-wave PAW code, using SCAN, a meta-GGA functional, with spin. DFT starts from a learned potential's guess (PET-MAD or PET-OMat) where that lies near the starting structure, and from the starting structure too where the guess goes far. A few collinear magnetic orders are tried wherever a moment survives, and the relaxation keeps the starting symmetry unless such an order lowers it. All this is at 0 K, for perfectly ordered crystals, without zero-point energy, spin–orbit coupling, a Hubbard U or long-range dispersion forces. VASP gives the energies, forces and stresses, and our own optimiser moves the atoms and the cell, with the stress corrected for the finite cutoff."}, "structure": {"cell": {"a": 5.886, "c": 32.511}, "sites": [["Ag", "12c", 0, 0, 0.148], ["Ag", "18e", 0.2953, 0, 0.25], ["I", "6b", 0, 0, 0], ["O", "36f", 0.0541, 0.2895, 0.4666]], "relaxed_in": "SCAN", "starting_structure": "a measured one from the Crystallography Open Database", "before_relaxation": {"space_group": "R-3c", "cell": {"a": 5.937, "c": 32.147}, "sites": [["Ag", "12c", 0, 0, 0.1555], ["Ag", "18e", 0.3046, 0, 0.25], ["I", "6b", 0, 0, 0], ["O", "36f", 0.033, 0.2779, 0.4659]]}}, "values": {"volume_Å3_per_atom": 13.55, "density_g_per_cm3": 7.79, "formation_energy_eV_per_atom": -0.274, "band_gap_eV": 0.28, "least_direct_gap_eV": 0.34, "magnetic_order": "none"}, "measured": ["Measured at an unlisted temperature: a = 5.937 Å and c = 32.147 Å (Kovalevskiy and Jansen, Zeitschrift für anorganische und allgemeine Chemie, 2006; COD 1509923). The relaxed volume is 0.6% smaller. In the measured cell, the relaxed fractional coordinates put every atom within 0.25 Å of its measured place."], "notes_on_the_results": {"notes": ["Relaxed Ag₅IO₆: space group R-3c, 24 atoms in the primitive cell, 13.55 Å³ per atom, 7.79 g/cm³", "Neighbours: Ag1 has 6 O (3 at 2.47 and 3 at 2.62 Å) and 3 Ag at 2.96 Å. Ag2 has 6 O (2 at 2.19 and 4 at 2.79 Å, the nearest two 162° apart) and 4 Ag (2 at 2.96 and 2 at 3.01 Å). I has 6 O at 1.91 Å [IO₆ octahedron]. O has 1 I at 1.91 Å and 5 Ag (1 at 2.19 and 4 at 2.47 to 2.79 Å).", "DFT ends in this structure both from the starting structure and from a learned potential's guess.", "Formation energy: −0.274 eV per atom, from fcc Ag (space group Fm-3m), solid I₂ (space group Cmce) and O₂ molecules.", "Magnetism: no moments. No lower state came from starting with parallel or opposed spins.", "Band gap (SCAN): 0.28 eV, indirect, from a point near k = (0.01, 0.36, 0.22) to Γ. The least direct gap is 0.34 eV, at Γ. Here k is in the reciprocal axes of the conventional cell."]}, "run_times": {"this_calculation": ["VASP, SCAN single point, 3 runs (24 atoms, light settings): from 5.5 min (32 k-points) to 9.4 min (25 k-points, spin-polarised) on 4 vCPUs (AMD EPYC), summing to 24 min.", "VASP, SCAN single point, 4 runs (24 atoms): from 3.7 min (64 k-points) to 11 min (32 k-points, spin-polarised, light settings) on 16 vCPUs, summing to 27 min.", "The learned potential PET-OMat, finite-difference Hessian to precondition DFT's relaxation, 2 runs (24 atoms): 13 s each on 4 vCPUs (AMD EPYC).", "VASP, SCAN relaxation, 2 runs (24 atoms): 9.1 min (32 k-points, 5 steps) and 14 min (25 k-points, 7 steps) on 16 vCPUs (AMD EPYC).", "VASP, SCAN single point with band energies (24 atoms, 64 k-points, bands at 96 k-points): 23 min on 16 vCPUs (AMD EPYC).", "Together these used 21 vCPU-hours."]}}